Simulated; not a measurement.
{"series": "Al in place of Si at the interfaces of NiSi2 (fluorite)", "what_changes": "the other material or the faces that meet", "about": "These values are gathered from the members' own records, and the series may have further members that aren't given here. A pair of members is compared in the methods that have both. The methods disagree on it if two put it in opposite orders, each by more than any stated margin, and it's otherwise too close to tell if one is within that margin. Signs are counted likewise. A percentage is null where the mean size is within the margin. Agreement between methods doesn't show that they're right.", "quantities": [{"quantity": "segregation energy, in eV: the guest's lowest form at the interface less its lowest in the bulk, so negative where it's bound", "methods_and_checks": ["r²SCAN relaxations, from a learned potential's search, with the other methods as single points on those structures, scaled to their own lattices. They're at 0 K, with one guest in a small periodic cell. A guest is kept to its named sort of site, in the bulk too, though it may prefer another. In our tests on 6 cases at interfaces, twice the area moved the lowest segregation energy by 0.04 eV on average (8% of the mean size, and at most 0.11 eV), and the change in the work of separation by 0.07 eV on average (8% of the mean size, and at most 0.18 eV). Harder searches on other potentials found a form over 0.05 eV lower, in the bulk or at the interface, in none of 20 random cases, and on the faces in 4 of 20. None of those tests had a compound wire or SiO2. Too few measurements could be compared to pass or fail our segregation energies at interfaces. Against the only one, a loosely measured enthalpy at Al's interface with Al₂O₃, r²SCAN bound the guest too weakly, by 57% of the measured size."], "members": [{"member": "coincidence interface of Si-terminated NiSi2(111) with Si-terminated 3C-SiC(111)", "r²SCAN": 0.21, "PBEsol": 0.13, "RPBE": 0.08}, {"member": "coincidence interface of Si-terminated NiSi2(111) with N-terminated TiN(111)", "note": "The clean interface already has Si on a site of the crystal's Ni (1.7 Å from the plane) and Ni on a site of the crystal's Si (4.1 Å from the plane). Sites here are named by their atoms in the clean cell. So a guest or vacancy in such an atom's place is really on the other sublattice, and its binding includes that antisite's removal, while the other element in its place restores the crystal's order.", "r²SCAN": 0.07, "PBEsol": 0.05, "RPBE": -0.02}, {"member": "coincidence interface of Si-terminated NiSi2(111) with Ti-terminated TiN(111)", "r²SCAN": 0.24, "PBEsol": 0.18, "RPBE": 0.12}, {"member": "coincidence interface of Si-terminated NiSi2(111) with O-terminated α-quartz SiO2(0001)", "note": "The clean interface already has Ni on a site of the crystal's Si (4.9 Å from the plane). Sites here are named by their atoms in the clean cell. So a guest or vacancy in such an atom's place is really on the other sublattice, and its binding includes that antisite's removal, while the other element in its place restores the crystal's order.", "r²SCAN": -0.19, "PBEsol": -0.21, "RPBE": -0.33}], "agreement": {"margin": 0.05, "all methods": {"on_each_member's_sign": {"agree": 3, "disagree": 0, "too_close_to_tell": 1}, "on_each_pair's_order": {"agree": 5, "disagree": 0, "too_close_to_tell": 1}}, "PBEsol against r²SCAN": {"on_each_member's_sign": {"agree": 3, "disagree": 0, "too_close_to_tell": 1}, "on_each_pair's_order": {"agree": 5, "disagree": 0, "too_close_to_tell": 1}, "mean_difference": -0.045, "mean_absolute_difference_as_percent_of_the_mean_size": 25.4, "mean_absolute_difference_in_changes_between_members_as_percent_of_their_mean_size": 15.4}, "RPBE against r²SCAN": {"on_each_member's_sign": {"agree": 3, "disagree": 0, "too_close_to_tell": 1}, "on_each_pair's_order": {"agree": 5, "disagree": 0, "too_close_to_tell": 1}, "mean_difference": -0.12, "mean_absolute_difference_as_percent_of_the_mean_size": 67.6, "mean_absolute_difference_in_changes_between_members_as_percent_of_their_mean_size": 11.2}}}, {"quantity": "change in the ideal work of separation, in eV for each guest, when the interface is parted into two free faces, with the guest on the face of the wire", "methods_and_checks": ["r²SCAN relaxations, from a learned potential's search, with the other methods as single points on those structures, scaled to their own lattices. They're at 0 K, with one guest in a small periodic cell. A guest is kept to its named sort of site, in the bulk too, though it may prefer another. In our tests on 6 cases at interfaces, twice the area moved the lowest segregation energy by 0.04 eV on average (8% of the mean size, and at most 0.11 eV), and the change in the work of separation by 0.07 eV on average (8% of the mean size, and at most 0.18 eV). Harder searches on other potentials found a form over 0.05 eV lower, in the bulk or at the interface, in none of 20 random cases, and on the faces in 4 of 20. None of those tests had a compound wire or SiO2. This sort missed its lab check, of the sign of a guest's effect on adhesion. With the guest in the lowest form that counted on either face, r²SCAN (in some cases r²SCAN+rVV10) had the right sign in 12 of 13 cases where it lowers a measured adhesion, and in 6 of 11 where it raises one (3 of 11 before we found values on oxides' faces unsound, and stopped counting them). With the guest kept on the wire's face those were 9 of 13 and 9 of 11. Most of the measurements are loose, and a bare face can be far more reactive than a real one."], "members": [{"member": "coincidence interface of Si-terminated NiSi2(111) with Si-terminated 3C-SiC(111)", "note": "In r²SCAN, PBEsol and RPBE, on the faces, the cell without the guest is magnetic, and the guest can change its moments. The clean NiSi2 parts more easily within itself, so this isn't where the joint would break, and its own atoms may also gain by staying on the other face.", "r²SCAN": -0.14, "PBEsol": -0.1, "RPBE": -0.09}, {"member": "coincidence interface of Si-terminated NiSi2(111) with N-terminated TiN(111)", "note": "In r²SCAN, on the faces, the final single point has forces of up to 0.37 eV/Å, so the form may lie somewhat lower. The clean NiSi2 parts more easily within itself, so this isn't where the joint would break, and its own atoms may also gain by staying on the other face. So its faces are metastable, and the value of a guest that disturbs them is unsure by up to about 1.0 eV. The clean interface already has Si on a site of the crystal's Ni (1.7 Å from the plane) and Ni on a site of the crystal's Si (4.1 Å from the plane). Sites here are named by their atoms in the clean cell. So a guest or vacancy in such an atom's place is really on the other sublattice, and its binding includes that antisite's removal, while the other element in its place restores the crystal's order.", "r²SCAN": 0.07, "PBEsol": -0.05, "RPBE": 0.07}, {"member": "coincidence interface of Si-terminated NiSi2(111) with Ti-terminated TiN(111)", "note": "In r²SCAN, PBEsol and RPBE, on the faces, the cell without the guest is magnetic, and the guest can change its moments. The clean NiSi2 parts more easily within itself, so this isn't where the joint would break, and its own atoms may also gain by staying on the other face.", "r²SCAN": -0.22, "PBEsol": -0.19, "RPBE": -0.16}, {"member": "coincidence interface of Si-terminated NiSi2(111) with O-terminated α-quartz SiO2(0001)", "note": "The clean NiSi2 parts more easily within itself, so this isn't where the joint would break, and its own atoms may also gain by staying on the other face. The bare oxygen-rich face is far more reactive than a real one, and the lowest way of pairing its oxygens wasn't searched for. The clean interface already has Ni on a site of the crystal's Si (4.9 Å from the plane). Sites here are named by their atoms in the clean cell. So a guest or vacancy in such an atom's place is really on the other sublattice, and its binding includes that antisite's removal, while the other element in its place restores the crystal's order.", "r²SCAN": 0.63, "PBEsol": 0.57, "RPBE": 0.66}], "agreement": {"margin": 0.05, "all methods": {"on_each_member's_sign": {"agree": 3, "disagree": 0, "too_close_to_tell": 1}, "on_each_pair's_order": {"agree": 5, "disagree": 0, "too_close_to_tell": 1}}, "PBEsol against r²SCAN": {"on_each_member's_sign": {"agree": 3, "disagree": 0, "too_close_to_tell": 1}, "on_each_pair's_order": {"agree": 5, "disagree": 0, "too_close_to_tell": 1}, "mean_difference": -0.0275, "mean_absolute_difference_as_percent_of_the_mean_size": 23.6, "mean_absolute_difference_in_changes_between_members_as_percent_of_their_mean_size": 20.7}, "RPBE against r²SCAN": {"on_each_member's_sign": {"agree": 4, "disagree": 0}, "on_each_pair's_order": {"agree": 6, "disagree": 0}, "mean_difference": 0.035, "mean_absolute_difference_as_percent_of_the_mean_size": 13.2, "mean_absolute_difference_in_changes_between_members_as_percent_of_their_mean_size": 7.2}}}]}